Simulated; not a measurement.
{"property": "capture of carriers at a defect's level", "host": "diamond", "formula": "C", "space_group": "Fd-3m", "defect": "Al on a site of C next to Mg on a site of C", "symbol": "Al_C–Mg_C", "level": "(+1/0)", "method": "Every value is calculated by DFT, and not measured, in our plane-wave PAW DFT code. Each is under its method's name: the screened hybrid HSE06; DD-r²SCAN, which is r²SCAN with a share of 1/ε∞ = 0.173 of unscreened exact exchange; the middle-range hybrid HISS; or plain r²SCAN, whose gap is too narrow. The cell has 216 sites, on r²SCAN's lattice, with a shifted 2×2×2 k-mesh and smooth cutoffs centred on 390 eV (HSE06, DD-r²SCAN, HISS and r²SCAN). Each charge's start came from a search of many sites, shapes and spins in r²SCAN and HSE06, on an earlier build. HSE06 relaxed those starts. To find two states that a downhill path joins, one charge's structure is then given the other charge and relaxed. Each method relaxed both states at those spins, and followed each along the line through the minima, with closed shells kept unpolarised. Lower electronic states were searched for at both minima's structures, and not at the other points. The points take a looser SCF tolerance than the default, which moved a test's energy by under 0.2 meV. Where the carrier leaves its orbital on the defect, the difference of the two curves is extended as a straight line. Levels have Kumagai and Oba's correction (Phys. Rev. B 89, 195205), and count from that method's own band edges. Cross-sections follow Alkauskas, Yan and Van de Walle (Phys. Rev. B 90, 075202), on each method's anharmonic curves. All take HSE06's electron–phonon coupling with the bands within 26 meV of the edge, uncorrected for the cell's charge, and a point charge's Sommerfeld factor at HSE06's harmonic mean mass. That analysis is by our own code. There is no spin–orbit coupling, dispersion term, vibrational entropy or narrowing of the gap by vibrations.", "lab_check": {"result": "This kind missed most of the marks that were set before it was compared with measurements. Only its levels passed. The figures are HSE06's, mostly for Si, Ge and GaN, and no gate oxide or silicon nitride was checked.", "levels": "Passed in HSE06 and DD-r²SCAN, and missed in the other two. 55 of 57 were found, and missed by 0.13 eV on average (10% of the gap), and by up to 0.67. DD-r²SCAN's missed by 0.13, HISS's by 0.18 and r²SCAN's by 0.28. Differences within a host missed by 0.14 eV, which is 90% of their mean size, though those over 0.2 eV had the right sign in 93% of pairs. The only three in oxides (Ga₂O₃ and ZnO) were all about 0.4 eV too shallow (34 to 71% of their depth). HSE06's gaps of GaN and AlN are 8% too narrow, and the other hybrids' 5 to 16% too wide. Oxides' gaps may be further off.", "relaxation_energies": "Missed. 20 were too large by 0.17 eV on average (53% of the measured mean), as an offset and not a factor, and the other hybrids' were larger still. In GaN about 0.07 eV of that comes from how the measured ones are defined. Changes within a host were good to 28%, and those over 0.1 eV had the right sign in 96% of pairs. Ten phonon energies were 37% too low, largely as they leave out the ions beyond the cell.", "light": "Missed. All 16 energies were too low, by 0.45 eV on average (17%; DD-r²SCAN's missed by 12% and HISS's by 11%) and by up to 1.3 in ZnO, though changes over 0.2 eV within a host all had the right sign. Ten widths in GaN were within 11% on average, but their order was unreliable.", "cross_sections": "Missed badly. 30 of 44 got a value. The 16 that release under three times their relaxation energy were off by a median factor of 10, and by up to 10⁵. The other 14 were off by a median factor of about 6,000, and by up to 10¹⁰ or more, nearly all too low, as were all 7 at attractive centres.", "barriers": "Missed. The cross-sections' own had a value for only 11, which missed by 0.02 eV on average, or as much as their size. Of the 16 classical barriers on the curves, 8 were under 0.1 eV, and the rest were 0.12 to 2.3 eV. So a high barrier or a small cross-section here doesn't show that the real capture is slow."}, "known_error": "A random sample, of 69 levels of 25 defects, was repeated in HSE06 in a cell about twice as large, at one k-point. In gaps over 2 eV the levels moved by 0.3% of the gap on average, the relaxation energies by 1.5% of their mean and the barriers by 5% of theirs. In narrower gaps those were 1.3%, 7% and 27%, the last mostly in a few cases. Cross-sections typically moved under twofold, but at worst by over 10⁵ (in Ge). By the later, fuller set of those repeats, about one in nine distances between the minima, and one in seven Huang–Rhys factors, moved by 10% or more. Searching 26 crossings in all coordinates changed their barriers by about 20% of their mean, and lowered 5 by over 0.1 eV. In a small cell, VASP's HSE06 repeated 172 sums of the two relaxation energies to 0.3% of their mean in the wider gaps, and to 0.5% in the narrower. In one more it ended in another electronic state, and was 55% higher. A barrier that rests on an extended curve is rough. Searching 61 defects again, with three times the random moves, found a lower state at 7 of their 183 stable charges (4%).", "definitions": "Q is the mass-weighted distance along the straight line from the higher charge's minimum (x = 0) to the lower's (x = 1). A charge's relaxation energy is its energy at the other's structure above its own minimum. Its phonon energy is from the cell's curvature along Q about that minimum, and its Huang–Rhys factor counts the phonons in its relaxation. A barrier on the curves is the least classical energy at which the two states meet, with the carrier at its band's edge. Tunnelling or a crossing off the line can make a real activation energy far lower, and a repulsive centre's field adds to it. Marcus's is (released − λ)²/4λ, for the mean relaxation energy λ, where the two are within twofold. A capture is inverted if it releases more than the final charge's relaxation energy. Light's energies are vertical ones, between the level and that band's edge. They're given where they lie in the gap and both charges keep the carrier on the defect, and don't show that it glows. A width is at half height, for a Gaussian. It takes one vibration along the line for all those in the cell, and so is narrower than they would give wherever soft and stiff ones both take part. A cross-section is for direct capture by many phonons alone, into one final structure, and is the coefficient over √(3kT/m), with the density-of-states mass. It leaves out capture through excited or hydrogen-like states, other vibrations, Auger capture and light, so a real one can be far larger. The carrier is taken to be in its band, though many oxides trap holes by themselves. A host's atom between the sites, with an empty site beside it, has sometimes just swung aside by about 1 Å, with its bonds whole. A small v is a vacancy.", "notes_with_values_in_HSE06_unless_they_name_another_method": ["Some of these results are doubtful; see the notes after them."], "band_gap_eV": {"HSE06": 5.29, "DD-r²SCAN": 5.59, "HISS": 6.02, "r²SCAN": 4.36}, "level_above_valence_band_eV": {"HSE06": 1.64, "DD-r²SCAN": 1.78, "HISS": 1.94, "r²SCAN": 1.19}, "distance_between_the_minima_u½Å": {"HSE06": 0.51, "DD-r²SCAN": 0.52, "HISS": 0.57, "r²SCAN": 0.47}, "longest_move_of_an_atom_Å": {"HSE06": 0.06, "DD-r²SCAN": 0.06, "HISS": 0.07, "r²SCAN": 0.06}, "states": [{"charge": 1, "net_spin_μB": 2, "structure_in_HSE06": "One Al lies between the sites, with 9 C at 1.78 to 2.11 Å and 1 Mg at 2.12 Å. One Mg lies 0.53 Å from a 4-fold site of C, with 6 C at 1.99 to 2.25 Å and 1 Al at 2.12 Å. A 4-fold site of C is empty, 1.11 Å from the Al and 1.01 Å from the Mg. Those two atoms are 2.12 Å apart.", "relaxation_energy_eV": {"HSE06": 0.17, "DD-r²SCAN": 0.19, "HISS": 0.22, "r²SCAN": 0.15}, "phonon_energy_meV": {"HSE06": 74, "DD-r²SCAN": 76, "HISS": 75, "r²SCAN": 74}, "Huang_Rhys_factor": {"HSE06": 2.3, "DD-r²SCAN": 2.5, "HISS": 2.9, "r²SCAN": 2.0}}, {"charge": 0, "net_spin_μB": 1, "structure_in_HSE06": "One Al lies between the sites, with 9 C at 1.77 to 2.14 Å and 1 Mg at 2.14 Å. One Mg lies 0.47 Å from a 4-fold site of C, with 8 C at 1.93 to 2.58 Å and 1 Al at 2.14 Å. A 4-fold site of C is empty, 1.07 Å from the Al and 1.07 Å from the Mg. Those two atoms are 2.14 Å apart.", "relaxation_is_a_rough_one_from_an_extended_curve_in": "r²SCAN", "relaxation_energy_eV": {"HSE06": 0.18, "DD-r²SCAN": 0.19, "HISS": 0.23, "r²SCAN": 0.12}, "phonon_energy_meV": {"HSE06": 76, "DD-r²SCAN": 78, "HISS": 78, "r²SCAN": 75}, "Huang_Rhys_factor": {"HSE06": 2.3, "DD-r²SCAN": 2.5, "HISS": 2.9, "r²SCAN": 1.6}}], "electron_capture": {"reaction": "Al_C–Mg_C(+1) + e⁻ → Al_C–Mg_C(0)", "centre": "attractive", "energy_released_eV": {"HSE06": 3.66, "DD-r²SCAN": 3.81, "HISS": 4.08, "r²SCAN": 3.17}, "barrier_rests_on_an_extended_curve_in": "HSE06, DD-r²SCAN, HISS and r²SCAN", "barrier_on_the_curves_eV": {"HSE06": "over 2.5", "DD-r²SCAN": "over 2.5", "HISS": "over 2.5", "r²SCAN": "over 2.5"}, "Marcus's_barrier_eV": {"HSE06": "over 2.5", "DD-r²SCAN": "over 2.5", "HISS": "over 2.5", "r²SCAN": "over 2.5"}, "emitted_light_eV": {"HSE06": 3.48, "DD-r²SCAN": 3.61, "HISS": 3.86}, "its_width_at_0_K_eV": {"HSE06": 0.27, "DD-r²SCAN": 0.29, "HISS": 0.31}, "absorbed_light_that_frees_the_carrier_eV": {"HSE06": 3.83, "DD-r²SCAN": 4.0, "HISS": 4.3, "r²SCAN": 3.31}, "doubts_on_the_cross_section": "In HSE06 the capture releases over three times its relaxation energy, where one vibration gives far too little, and other routes usually take over. An attractive centre often captures much faster through its hydrogen-like states.", "direct_multiphonon_cross_section_at_300_K_cm²": {"HSE06": "under 1e-24", "DD-r²SCAN": "under 1e-24", "HISS": "under 1e-24", "r²SCAN": "under 1e-24"}, "in_HSE06": {"coupling_eV_per_u½Å": 0.03, "coupling_taken_at": "Al_C–Mg_C(0)", "Sommerfeld_factor_at_300_K": 17.0}}, "hole_capture": {"reaction": "Al_C–Mg_C(0) + h⁺ → Al_C–Mg_C(+1)", "centre": "neutral", "energy_released_eV": {"HSE06": 1.64, "DD-r²SCAN": 1.78, "HISS": 1.94, "r²SCAN": 1.19}, "barrier_on_the_curves_eV": {"HSE06": "over 2.5", "DD-r²SCAN": "over 2.5", "HISS": "over 2.5", "r²SCAN": "over 2.5"}, "Marcus's_barrier_eV": {"HSE06": "over 2.5", "DD-r²SCAN": "over 2.5", "HISS": "over 2.5", "r²SCAN": 2.12}, "emitted_light_eV": {"HSE06": 1.46, "DD-r²SCAN": 1.59, "HISS": 1.72, "r²SCAN": 1.05}, "its_width_at_0_K_eV": {"HSE06": 0.27, "DD-r²SCAN": 0.28, "HISS": 0.3, "r²SCAN": 0.25}, "absorbed_light_that_frees_the_carrier_eV": {"HSE06": 1.81, "DD-r²SCAN": 1.97, "HISS": 2.16}, "doubts_on_the_cross_section": "In HSE06 the capture releases over three times its relaxation energy, where one vibration gives far too little, and other routes usually take over. The coupling is that of one of several orbitals of nearly the same energy, so the carrier's own may differ.", "direct_multiphonon_cross_section_at_300_K_cm²": {"HSE06": "under 1e-24", "DD-r²SCAN": "under 1e-24", "HISS": "under 1e-24", "r²SCAN": 7.9e-23}, "in_HSE06": {"coupling_eV_per_u½Å": 0.066, "coupling_taken_at": "Al_C–Mg_C(+1)", "Sommerfeld_factor_at_300_K": 1.0}}, "agreement_between_methods": {"the_level_lies": {"in the gap's lower half": "HSE06, DD-r²SCAN, HISS and r²SCAN"}, "the_lower_barrier_on_the_curves_is": {"neither, within 0.05 eV or both too high": "HSE06, DD-r²SCAN, HISS and r²SCAN"}, "the_electron's_capture_is": {"inverted": "HSE06, DD-r²SCAN, HISS and r²SCAN"}, "the_hole's_capture_is": {"inverted": "HSE06, DD-r²SCAN, HISS and r²SCAN"}, "range_of_λ_among_the_hybrids_as_percent_of_its_mean": 24}, "atoms_in_HSE06": {"orbital_that_takes_the_carrier": "By Löwdin's projections at x = 0.5 and one k-point, which can make like atoms differ, it has 34% on C7 (mostly p) and 33% on C8 (mostly p), and 8% on the half of the atoms that is furthest from the defect.", "bonds_and_near_distances_that_change_most_Å_from_+1_to_0": ["C7–Mg1 1.987 → 1.925", "C8–Mg1 1.987 → 1.925", "C1–Mg1 2.252 → 2.301", "C3–Mg1 2.253 → 2.301", "C11–Mg1 2.615 → 2.581", "C10–Mg1 2.615 → 2.581"], "columns": "atom | place at x = 0, in Å from the defect's middle | move to x = 1, in Å | moments at x = 0 and 1, in μB", "nearest_atoms": ["Al1 | 0.62 -0.62 0.62 | -0.03 0.02 -0.02 | 0.01 0.00", "Mg1 | -0.60 0.60 -0.60 | -0.02 0.02 -0.05 | 0.12 0.06", "C1 | 0.95 1.10 0.95 | 0.00 0.01 0.00 | 0.01 0.00", "C2 | 0.95 -0.95 -1.10 | 0.00 0.00 -0.01 | 0.01 0.01", "C3 | -1.10 -0.95 0.95 | -0.01 0.00 0.00 | 0.01 0.00", "C4 | 1.84 0.10 1.84 | 0.00 0.00 -0.01 | 0.00 0.00", "C5 | -0.10 -1.84 1.84 | 0.00 0.00 -0.01 | 0.00 0.00", "C6 | 1.84 -1.84 -0.10 | 0.00 0.01 0.00 | 0.00 0.00", "C7 | -1.92 -0.10 -1.92 | 0.00 -0.01 0.04 | 0.35 0.08", "C8 | 0.10 1.92 -1.92 | 0.01 0.00 0.04 | 0.35 0.08", "C9 | -1.92 1.92 0.10 | -0.01 0.01 0.01 | 0.35 0.38", "C10 | 0.90 0.92 -2.72 | 0.00 0.02 0.01 | 0.03 0.01", "C11 | -0.92 -0.90 -2.72 | -0.02 0.00 0.01 | 0.03 0.01"]}, "curves_in_HSE06": {"columns": "x | Q in u½Å | the cell's energy in eV above its own minimum, of Al_C–Mg_C(+1) | of Al_C–Mg_C(0). Brackets mark a point that the curve leaves out, as one charge's electrons are changing their state there or before it, and a dash one that wasn't obtained.", "points": ["-4.02 | -2.06 | 2.591 | –", "-2.92 | -1.49 | 1.392 | –", "-1.89 | -0.97 | 0.594 | –", "-0.90 | -0.46 | 0.137 | (0.373)", "0.00 | 0.00 | 0.000 | 0.178", "0.25 | 0.13 | 0.011 | 0.100", "0.50 | 0.26 | 0.043 | 0.045", "0.75 | 0.38 | 0.097 | 0.011", "1.00 | 0.51 | 0.173 | 0.000", "1.88 | 0.96 | 0.619 | 0.143", "2.81 | 1.44 | 1.381 | 0.604", "3.74 | 1.92 | 2.454 | 1.400", "4.73 | 2.42 | 3.900 | 2.595"]}, "host_crystal": {"primitive_cell_Å": ["0.0000 1.7799 -1.7799", "-1.7799 -1.7799 0.0000", "0.0000 1.7799 1.7799"], "supercell_matrix": [[-3, 0, 3], [-3, 0, -3], [-3, -6, -3]], "nearest_image_Å": 10.7, "means_over_directions_in_r²SCAN": {"optical_permittivity": 5.78, "static_permittivity": 5.78}, "masses_of_one_band_and_valley_in_HSE06": {"electron": {"density_of_states": 0.48, "harmonic_mean": 0.37}, "hole": {"density_of_states": 0.61, "harmonic_mean": 0.33}}}, "notes_on_the_results": {"notes_with_values_in_HSE06_unless_they_name_another_method": ["In Al_C–Mg_C(+1), Al has left its site.", "This Al_C–Mg_C(0) lies 0.80 eV above the lowest that was found at that charge, and so is metastable. The level between the two charges' lowest states is at 0.83 eV from the valence band's edge.", "In Al_C–Mg_C(0), Al has left its site."]}, "run_times": ["HSE06 relaxation and search for lower electronic states in our DFT code, 4 runs (216 atoms): 27 to 51 s each on one H100.", "HSE06 in our DFT code: both charges' relaxations, the points of both curves, and the searches for lower electronic states (216 atoms): 276 s on one H100.", "HSE06 relaxation of the perfect supercell, and band edges in the primitive cell, in our DFT code (216 atoms): 9 s on one H200.", "HSE06 electron–phonon couplings with the band edges in our DFT code (216 atoms): 133 s on one H100.", "DD-r²SCAN in our DFT code: both charges' relaxations, the points of both curves, and the searches for lower electronic states (216 atoms): 249 s on one H100.", "DD-r²SCAN relaxation of the perfect supercell, and band edges in the primitive cell, in our DFT code (216 atoms): 15 s on one H200.", "HISS in our DFT code: both charges' relaxations, the points of both curves, and the searches for lower electronic states (216 atoms): 271 s on one H100.", "HISS relaxation of the perfect supercell, and band edges in the primitive cell, in our DFT code (216 atoms): 27 s on one H200.", "r²SCAN in our DFT code: both charges' relaxations, the points of both curves, and the searches for lower electronic states (216 atoms): 1,254 s on 32 vCPUs (Intel Xeon 6975P-C).", "r²SCAN relaxation of the perfect supercell, and band edges in the primitive cell, in our DFT code (216 atoms): 27 s on 32 vCPUs (Intel Xeon)."]}